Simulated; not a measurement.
{"series": "A molecule breaks one of a surface atom's bonds (the etchant: HX; the proton's relay: none; the surface: Si₀.₅Ge₀.₅(100)-(2×1), with one X on each dimer atom; the site: atom 54, (*Ge)(*Si)GeX₂; the bond: to *Ge (a back bond); the atom's end groups: X₂; the atom's bonds to the solid: 2; the earlier steps: 1 × X₂)", "what_changes": "the halogen X", "about": "These values are gathered from the members' own records, and the series may have further members that aren't given here. A pair of members is compared in the methods that have both. The methods disagree on it if two put it in opposite orders, each by more than any stated margin, and it's otherwise too close to tell if one is within that margin. Signs are counted likewise. A percentage is null where the mean size is within the margin. Agreement between methods doesn't show that they're right.", "quantities": [{"quantity": "the barrier from the lowest earlier minimum on the surface to the saddle, in eV", "methods_and_checks": ["Plane-wave PAW DFT on slabs in VASP 6.6.1, with no zero-point terms. A learned potential proposed the structures, r²SCAN+rVV10 converged them, and any other method is a single point on those. Where 17 saddles from the same search were set against experiments, mostly for small molecules on silicon and metals, r²SCAN+rVV10's energy from the gas was off by 0.38 eV on average (70% of their mean size), and too low in 16. Against seven measured activation energies of eliminations from silanes, halodisilanes and germanes in the gas, r²SCAN+rVV10 with zero-point terms was off by 0.18 eV on average (8%), and missed our mark on the changes between like reactions (0.28 eV off, or about 100% of their mean size). On those molecules ωB97M-V (7%) and CCSD(T) (5%) met our marks. The highest step of one atom's removal didn't predict the measured activation energies of eight whole etches of Si and SiO₂, and missed our mark. Three of those, all by halogens or their atoms, had a stage for which no path to a stable product was found, and the other five were off by 0.8 eV on average (about 80%). These checks, and any counts of repeated searches, are from calculations in our DFT code, another code. The quickest 26 of 28 steps that were searched afresh in both codes had the same sort of outcome, though in one a search found only a part of the path. Their r²SCAN+rVV10 barriers and other energies differed by a mean 0.018 eV (under 2%), and by at most 0.05 eV but for two reaction energies (0.13 and 0.28 eV), whose searches probably found different products. The other 2 weren't compared. RPBE has no dispersion term, so can put a state that dispersion binds, as it does a large adsorbed molecule, far too high. The methods' agreement is therefore also counted without it. A value “on a cluster” is a hybrid's on the slab, corrected to the named method on a cluster that is cut from it, and so isn't independent of that hybrid's."], "members": [{"member": "F", "note": "Its own record lists a doubt.", "r²SCAN+rVV10": 1.96, "HSE06-D3(BJ)": 2.12, "rev-vdW-DF2": 1.92, "RPBE": 1.92, "ωB97M-V on a cluster": 2.22}, {"member": "Cl", "note": "Its own record lists a doubt. Its layer is crowded, and the value includes that strain or its relief.", "r²SCAN+rVV10": 1.49, "HSE06-D3(BJ)": 1.6, "rev-vdW-DF2": 1.31, "RPBE": 1.72, "ωB97M-V on a cluster": 1.73}], "agreement": {"margin": 0.03, "all methods but RPBE and ωB97M-V on a cluster": {"on_each_member's_sign": {"agree": 2, "disagree": 0}, "on_each_pair's_order": {"agree": 1, "disagree": 0}}, "all methods": {"on_each_member's_sign": {"agree": 2, "disagree": 0}, "on_each_pair's_order": {"agree": 1, "disagree": 0}}, "HSE06-D3(BJ) against r²SCAN+rVV10": {"on_each_member's_sign": {"agree": 2, "disagree": 0}, "on_each_pair's_order": {"agree": 1, "disagree": 0}, "mean_difference": 0.135, "mean_absolute_difference_as_percent_of_the_mean_size": 7.8, "mean_absolute_difference_in_changes_between_members_as_percent_of_their_mean_size": 10.6}, "rev-vdW-DF2 against r²SCAN+rVV10": {"on_each_member's_sign": {"agree": 2, "disagree": 0}, "on_each_pair's_order": {"agree": 1, "disagree": 0}, "mean_difference": -0.11, "mean_absolute_difference_as_percent_of_the_mean_size": 6.4, "mean_absolute_difference_in_changes_between_members_as_percent_of_their_mean_size": 29.8}, "RPBE against r²SCAN+rVV10": {"on_each_member's_sign": {"agree": 2, "disagree": 0}, "on_each_pair's_order": {"agree": 1, "disagree": 0}, "mean_difference": 0.095, "mean_absolute_difference_as_percent_of_the_mean_size": 7.8, "mean_absolute_difference_in_changes_between_members_as_percent_of_their_mean_size": 57.4}, "ωB97M-V on a cluster against r²SCAN+rVV10": {"on_each_member's_sign": {"agree": 2, "disagree": 0}, "on_each_pair's_order": {"agree": 1, "disagree": 0}, "mean_difference": 0.25, "mean_absolute_difference_as_percent_of_the_mean_size": 14.5, "mean_absolute_difference_in_changes_between_members_as_percent_of_their_mean_size": 4.3}}}, {"quantity": "the largest rise on the whole way from the reactants to the products, any desorption included, in eV", "methods_and_checks": ["Plane-wave PAW DFT on slabs in VASP 6.6.1, with no zero-point terms. A learned potential proposed the structures, r²SCAN+rVV10 converged them, and any other method is a single point on those. Where 17 saddles from the same search were set against experiments, mostly for small molecules on silicon and metals, r²SCAN+rVV10's energy from the gas was off by 0.38 eV on average (70% of their mean size), and too low in 16. Against seven measured activation energies of eliminations from silanes, halodisilanes and germanes in the gas, r²SCAN+rVV10 with zero-point terms was off by 0.18 eV on average (8%), and missed our mark on the changes between like reactions (0.28 eV off, or about 100% of their mean size). On those molecules ωB97M-V (7%) and CCSD(T) (5%) met our marks. The highest step of one atom's removal didn't predict the measured activation energies of eight whole etches of Si and SiO₂, and missed our mark. Three of those, all by halogens or their atoms, had a stage for which no path to a stable product was found, and the other five were off by 0.8 eV on average (about 80%). These checks, and any counts of repeated searches, are from calculations in our DFT code, another code. The quickest 26 of 28 steps that were searched afresh in both codes had the same sort of outcome, though in one a search found only a part of the path. Their r²SCAN+rVV10 barriers and other energies differed by a mean 0.018 eV (under 2%), and by at most 0.05 eV but for two reaction energies (0.13 and 0.28 eV), whose searches probably found different products. The other 2 weren't compared. RPBE has no dispersion term, so can put a state that dispersion binds, as it does a large adsorbed molecule, far too high. The methods' agreement is therefore also counted without it. A value “on a cluster” is a hybrid's on the slab, corrected to the named method on a cluster that is cut from it, and so isn't independent of that hybrid's."], "members": [{"member": "F", "note": "Its own record lists a doubt.", "r²SCAN+rVV10": 1.96, "HSE06-D3(BJ)": 2.12, "rev-vdW-DF2": 1.92, "RPBE": 1.92, "ωB97M-V on a cluster": 2.22}, {"member": "Cl", "note": "Its own record lists a doubt. Its layer is crowded, and the value includes that strain or its relief.", "r²SCAN+rVV10": 1.49, "HSE06-D3(BJ)": 1.6, "rev-vdW-DF2": 1.31, "RPBE": 1.79, "ωB97M-V on a cluster": 1.73}], "agreement": {"margin": 0.03, "all methods but RPBE and ωB97M-V on a cluster": {"on_each_member's_sign": {"agree": 2, "disagree": 0}, "on_each_pair's_order": {"agree": 1, "disagree": 0}}, "all methods": {"on_each_member's_sign": {"agree": 2, "disagree": 0}, "on_each_pair's_order": {"agree": 1, "disagree": 0}}, "HSE06-D3(BJ) against r²SCAN+rVV10": {"on_each_member's_sign": {"agree": 2, "disagree": 0}, "on_each_pair's_order": {"agree": 1, "disagree": 0}, "mean_difference": 0.135, "mean_absolute_difference_as_percent_of_the_mean_size": 7.8, "mean_absolute_difference_in_changes_between_members_as_percent_of_their_mean_size": 10.6}, "rev-vdW-DF2 against r²SCAN+rVV10": {"on_each_member's_sign": {"agree": 2, "disagree": 0}, "on_each_pair's_order": {"agree": 1, "disagree": 0}, "mean_difference": -0.11, "mean_absolute_difference_as_percent_of_the_mean_size": 6.4, "mean_absolute_difference_in_changes_between_members_as_percent_of_their_mean_size": 29.8}, "RPBE against r²SCAN+rVV10": {"on_each_member's_sign": {"agree": 2, "disagree": 0}, "on_each_pair's_order": {"agree": 1, "disagree": 0}, "mean_difference": 0.13, "mean_absolute_difference_as_percent_of_the_mean_size": 9.9, "mean_absolute_difference_in_changes_between_members_as_percent_of_their_mean_size": 72.3}, "ωB97M-V on a cluster against r²SCAN+rVV10": {"on_each_member's_sign": {"agree": 2, "disagree": 0}, "on_each_pair's_order": {"agree": 1, "disagree": 0}, "mean_difference": 0.25, "mean_absolute_difference_as_percent_of_the_mean_size": 14.5, "mean_absolute_difference_in_changes_between_members_as_percent_of_their_mean_size": 4.3}}}, {"quantity": "the saddle's energy from the gas, in eV", "methods_and_checks": ["Plane-wave PAW DFT on slabs in VASP 6.6.1, with no zero-point terms. A learned potential proposed the structures, r²SCAN+rVV10 converged them, and any other method is a single point on those. Where 17 saddles from the same search were set against experiments, mostly for small molecules on silicon and metals, r²SCAN+rVV10's energy from the gas was off by 0.38 eV on average (70% of their mean size), and too low in 16. Against seven measured activation energies of eliminations from silanes, halodisilanes and germanes in the gas, r²SCAN+rVV10 with zero-point terms was off by 0.18 eV on average (8%), and missed our mark on the changes between like reactions (0.28 eV off, or about 100% of their mean size). On those molecules ωB97M-V (7%) and CCSD(T) (5%) met our marks. The highest step of one atom's removal didn't predict the measured activation energies of eight whole etches of Si and SiO₂, and missed our mark. Three of those, all by halogens or their atoms, had a stage for which no path to a stable product was found, and the other five were off by 0.8 eV on average (about 80%). These checks, and any counts of repeated searches, are from calculations in our DFT code, another code. The quickest 26 of 28 steps that were searched afresh in both codes had the same sort of outcome, though in one a search found only a part of the path. Their r²SCAN+rVV10 barriers and other energies differed by a mean 0.018 eV (under 2%), and by at most 0.05 eV but for two reaction energies (0.13 and 0.28 eV), whose searches probably found different products. The other 2 weren't compared. RPBE has no dispersion term, so can put a state that dispersion binds, as it does a large adsorbed molecule, far too high. The methods' agreement is therefore also counted without it. A value “on a cluster” is a hybrid's on the slab, corrected to the named method on a cluster that is cut from it, and so isn't independent of that hybrid's."], "members": [{"member": "F", "note": "Its own record lists a doubt.", "r²SCAN+rVV10": 1.39, "HSE06-D3(BJ)": 1.68, "rev-vdW-DF2": 1.44, "RPBE": 1.83, "ωB97M-V on a cluster": 1.75}, {"member": "Cl", "note": "Its own record lists a doubt. Its layer is crowded, and the value includes that strain or its relief.", "r²SCAN+rVV10": 1.32, "HSE06-D3(BJ)": 1.44, "rev-vdW-DF2": 1.15, "RPBE": 1.79, "ωB97M-V on a cluster": 1.57}], "agreement": {"margin": 0.03, "all methods but RPBE and ωB97M-V on a cluster": {"on_each_member's_sign": {"agree": 2, "disagree": 0}, "on_each_pair's_order": {"agree": 1, "disagree": 0}}, "all methods": {"on_each_member's_sign": {"agree": 2, "disagree": 0}, "on_each_pair's_order": {"agree": 1, "disagree": 0}}, "HSE06-D3(BJ) against r²SCAN+rVV10": {"on_each_member's_sign": {"agree": 2, "disagree": 0}, "on_each_pair's_order": {"agree": 1, "disagree": 0}, "mean_difference": 0.205, "mean_absolute_difference_as_percent_of_the_mean_size": 15.1, "mean_absolute_difference_in_changes_between_members_as_percent_of_their_mean_size": 242.9}, "rev-vdW-DF2 against r²SCAN+rVV10": {"on_each_member's_sign": {"agree": 2, "disagree": 0}, "on_each_pair's_order": {"agree": 1, "disagree": 0}, "mean_difference": -0.06, "mean_absolute_difference_as_percent_of_the_mean_size": 8.1, "mean_absolute_difference_in_changes_between_members_as_percent_of_their_mean_size": 314.3}, "RPBE against r²SCAN+rVV10": {"on_each_member's_sign": {"agree": 2, "disagree": 0}, "on_each_pair's_order": {"agree": 1, "disagree": 0}, "mean_difference": 0.455, "mean_absolute_difference_as_percent_of_the_mean_size": 33.6, "mean_absolute_difference_in_changes_between_members_as_percent_of_their_mean_size": 42.9}, "ωB97M-V on a cluster against r²SCAN+rVV10": {"on_each_member's_sign": {"agree": 2, "disagree": 0}, "on_each_pair's_order": {"agree": 1, "disagree": 0}, "mean_difference": 0.305, "mean_absolute_difference_as_percent_of_the_mean_size": 22.5, "mean_absolute_difference_in_changes_between_members_as_percent_of_their_mean_size": 157.1}}}, {"quantity": "the adsorption energy, in eV", "methods_and_checks": ["Plane-wave PAW DFT on slabs in VASP 6.6.1, with no zero-point terms. A learned potential proposed the structures, r²SCAN+rVV10 converged them, and any other method is a single point on those. Where 17 saddles from the same search were set against experiments, mostly for small molecules on silicon and metals, r²SCAN+rVV10's energy from the gas was off by 0.38 eV on average (70% of their mean size), and too low in 16. Against seven measured activation energies of eliminations from silanes, halodisilanes and germanes in the gas, r²SCAN+rVV10 with zero-point terms was off by 0.18 eV on average (8%), and missed our mark on the changes between like reactions (0.28 eV off, or about 100% of their mean size). On those molecules ωB97M-V (7%) and CCSD(T) (5%) met our marks. The highest step of one atom's removal didn't predict the measured activation energies of eight whole etches of Si and SiO₂, and missed our mark. Three of those, all by halogens or their atoms, had a stage for which no path to a stable product was found, and the other five were off by 0.8 eV on average (about 80%). These checks, and any counts of repeated searches, are from calculations in our DFT code, another code. The quickest 26 of 28 steps that were searched afresh in both codes had the same sort of outcome, though in one a search found only a part of the path. Their r²SCAN+rVV10 barriers and other energies differed by a mean 0.018 eV (under 2%), and by at most 0.05 eV but for two reaction energies (0.13 and 0.28 eV), whose searches probably found different products. The other 2 weren't compared. RPBE has no dispersion term, so can put a state that dispersion binds, as it does a large adsorbed molecule, far too high. The methods' agreement is therefore also counted without it. A value “on a cluster” is a hybrid's on the slab, corrected to the named method on a cluster that is cut from it, and so isn't independent of that hybrid's."], "members": [{"member": "F", "note": "Its own record lists a doubt.", "r²SCAN+rVV10": -0.57, "HSE06-D3(BJ)": -0.44, "rev-vdW-DF2": -0.48, "RPBE": -0.09, "ωB97M-V on a cluster": -0.48}, {"member": "Cl", "note": "Its own record lists a doubt. Its layer is crowded, and the value includes that strain or its relief.", "r²SCAN+rVV10": -0.17, "HSE06-D3(BJ)": -0.17, "rev-vdW-DF2": -0.16, "RPBE": 0.07, "ωB97M-V on a cluster": -0.16}], "agreement": {"margin": 0.03, "all methods but RPBE and ωB97M-V on a cluster": {"on_each_member's_sign": {"agree": 2, "disagree": 0}, "on_each_pair's_order": {"agree": 1, "disagree": 0}}, "all methods": {"on_each_member's_sign": {"agree": 1, "disagree": 1}, "on_each_pair's_order": {"agree": 1, "disagree": 0}}, "HSE06-D3(BJ) against r²SCAN+rVV10": {"on_each_member's_sign": {"agree": 2, "disagree": 0}, "on_each_pair's_order": {"agree": 1, "disagree": 0}, "mean_difference": 0.065, "mean_absolute_difference_as_percent_of_the_mean_size": 17.6, "mean_absolute_difference_in_changes_between_members_as_percent_of_their_mean_size": 32.5}, "rev-vdW-DF2 against r²SCAN+rVV10": {"on_each_member's_sign": {"agree": 2, "disagree": 0}, "on_each_pair's_order": {"agree": 1, "disagree": 0}, "mean_difference": 0.05, "mean_absolute_difference_as_percent_of_the_mean_size": 13.5, "mean_absolute_difference_in_changes_between_members_as_percent_of_their_mean_size": 20.0}, "RPBE against r²SCAN+rVV10": {"on_each_member's_sign": {"agree": 1, "disagree": 1}, "on_each_pair's_order": {"agree": 1, "disagree": 0}, "mean_difference": 0.36, "mean_absolute_difference_as_percent_of_the_mean_size": 97.3, "mean_absolute_difference_in_changes_between_members_as_percent_of_their_mean_size": 60.0}, "ωB97M-V on a cluster against r²SCAN+rVV10": {"on_each_member's_sign": {"agree": 2, "disagree": 0}, "on_each_pair's_order": {"agree": 1, "disagree": 0}, "mean_difference": 0.05, "mean_absolute_difference_as_percent_of_the_mean_size": 13.5, "mean_absolute_difference_in_changes_between_members_as_percent_of_their_mean_size": 20.0}}}, {"quantity": "the reaction energy, in eV", "methods_and_checks": ["Plane-wave PAW DFT on slabs in VASP 6.6.1, with no zero-point terms. A learned potential proposed the structures, r²SCAN+rVV10 converged them, and any other method is a single point on those. Where 17 saddles from the same search were set against experiments, mostly for small molecules on silicon and metals, r²SCAN+rVV10's energy from the gas was off by 0.38 eV on average (70% of their mean size), and too low in 16. Against seven measured activation energies of eliminations from silanes, halodisilanes and germanes in the gas, r²SCAN+rVV10 with zero-point terms was off by 0.18 eV on average (8%), and missed our mark on the changes between like reactions (0.28 eV off, or about 100% of their mean size). On those molecules ωB97M-V (7%) and CCSD(T) (5%) met our marks. The highest step of one atom's removal didn't predict the measured activation energies of eight whole etches of Si and SiO₂, and missed our mark. Three of those, all by halogens or their atoms, had a stage for which no path to a stable product was found, and the other five were off by 0.8 eV on average (about 80%). These checks, and any counts of repeated searches, are from calculations in our DFT code, another code. The quickest 26 of 28 steps that were searched afresh in both codes had the same sort of outcome, though in one a search found only a part of the path. Their r²SCAN+rVV10 barriers and other energies differed by a mean 0.018 eV (under 2%), and by at most 0.05 eV but for two reaction energies (0.13 and 0.28 eV), whose searches probably found different products. The other 2 weren't compared. RPBE has no dispersion term, so can put a state that dispersion binds, as it does a large adsorbed molecule, far too high. The methods' agreement is therefore also counted without it. A value “on a cluster” is a hybrid's on the slab, corrected to the named method on a cluster that is cut from it, and so isn't independent of that hybrid's."], "members": [{"member": "F", "note": "Its own record lists a doubt.", "r²SCAN+rVV10": -0.02, "HSE06-D3(BJ)": 0.22, "rev-vdW-DF2": 0.14, "RPBE": 0.51, "ωB97M-V on a cluster": 0.06}, {"member": "Cl", "note": "Its own record lists a doubt. Its layer is crowded, and the value includes that strain or its relief.", "r²SCAN+rVV10": -0.38, "HSE06-D3(BJ)": -0.3, "rev-vdW-DF2": -0.18, "RPBE": 0.5, "ωB97M-V on a cluster": -0.41}], "agreement": {"margin": 0.03, "all methods but RPBE and ωB97M-V on a cluster": {"on_each_member's_sign": {"agree": 1, "disagree": 0, "too_close_to_tell": 1}, "on_each_pair's_order": {"agree": 1, "disagree": 0}}, "all methods": {"on_each_member's_sign": {"agree": 0, "disagree": 1, "too_close_to_tell": 1}, "on_each_pair's_order": {"agree": 0, "disagree": 0, "too_close_to_tell": 1}}, "HSE06-D3(BJ) against r²SCAN+rVV10": {"on_each_member's_sign": {"agree": 1, "disagree": 0, "too_close_to_tell": 1}, "on_each_pair's_order": {"agree": 1, "disagree": 0}, "mean_difference": 0.16, "mean_absolute_difference_as_percent_of_the_mean_size": 80.0, "mean_absolute_difference_in_changes_between_members_as_percent_of_their_mean_size": 44.4}, "rev-vdW-DF2 against r²SCAN+rVV10": {"on_each_member's_sign": {"agree": 1, "disagree": 0, "too_close_to_tell": 1}, "on_each_pair's_order": {"agree": 1, "disagree": 0}, "mean_difference": 0.18, "mean_absolute_difference_as_percent_of_the_mean_size": 90.0, "mean_absolute_difference_in_changes_between_members_as_percent_of_their_mean_size": 11.1}, "RPBE against r²SCAN+rVV10": {"on_each_member's_sign": {"agree": 0, "disagree": 1, "too_close_to_tell": 1}, "on_each_pair's_order": {"agree": 0, "disagree": 0, "too_close_to_tell": 1}, "mean_difference": 0.705, "mean_absolute_difference_as_percent_of_the_mean_size": 352.5, "mean_absolute_difference_in_changes_between_members_as_percent_of_their_mean_size": 97.2}, "ωB97M-V on a cluster against r²SCAN+rVV10": {"on_each_member's_sign": {"agree": 1, "disagree": 0, "too_close_to_tell": 1}, "on_each_pair's_order": {"agree": 1, "disagree": 0}, "mean_difference": 0.025, "mean_absolute_difference_as_percent_of_the_mean_size": 27.5, "mean_absolute_difference_in_changes_between_members_as_percent_of_their_mean_size": 30.6}}}]}